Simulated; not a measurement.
{"formula": "Ag2SeS3", "space_group": "Cc", "property": "phonon spectrum", "method": {"name": "harmonic phonons by finite displacements in r²SCAN", "program": "The DFT code for the forces and phonopy 4.13 for the dynamical matrices, with our own scripts for the force constants, their interpolation and the sums", "known_error": "In our tests of r²SCAN on insulators without moments, the highest optical frequency at Γ, without any longitudinal shift, was typically 1.3% from the measured one (91 crystals) and the entropy at 298 K 1.2% (62), with nine in ten within about 6 and 4%, but one soft polar mode was 30% too low. Those tests had phonopy's usual interpolation, and not this one, which hasn't been tested against measurement. It's least sure for the softest sound waves, which it can make too stiff or too soft, and so for the displacements, above all in layers, chains or molecules."}, "notes": ["The force constants are from frozen waves at 6 distinct wavevectors, on a superlattice that is at least 13 Å across.", "The LO–TO splitting is from Born charges and ε∞ found by perturbation theory with r²SCAN.", "The optical frequencies at Γ are without the shift of the longitudinal modes.", "The sums over the modes are given whether or not the crystal survives to each temperature, and leave out anharmonicity and thermal expansion.", "An instability between the calculated wavevectors could be missed, as could a weak one to a uniform strain.", "The Debye temperature is that of a Debye spectrum with the same mean frequency, and can lie far from the usual one, which rests on the sound waves.", "Wavevectors q are in the reciprocal axes of the conventional cell. After ≡ comes the shortest equivalent one.", "The remaining notes are on the crystal's structure and ground state.", "r²SCAN puts Cu's and Ag's filled d levels too high, so such a compound's gap is typically 0.6 to 1.1 eV too narrow, and can close."], "values": {"has_imaginary_modes": false, "highest_frequency_cm-1": 390, "optical_frequencies_at_gamma_cm-1": [33, 33, 40, 40, 48, 49, 52, 57, 69, 82, 83, 104, 110, 114, 130, 155, 166, 173, 187, 191, 192, 220, 228, 235, 247, 252, 262, 304, 314, 332, 332, 384, 388], "highest_longitudinal_frequency_at_gamma_cm-1": 390, "frequencies_at_zone_boundary_cm-1": {"q = (0, 0, 1/2)": [23, 23, 27, 27, 38, 38, 46, 46, 53, 53, 62, 62, 87, 87, 106, 106, 118, 118, 161, 161, 183, 183, 196, 196, 221, 221, 244, 244, 255, 255, 309, 309, 333, 333, 386, 386], "q = (1, 0, 0) ≡ (0, 1, 0)": [24, 29, 32, 37, 38, 41, 44, 52, 53, 56, 60, 72, 88, 91, 112, 114, 120, 124, 154, 165, 168, 177, 198, 208, 217, 221, 240, 245, 251, 258, 311, 315, 343, 349, 382, 387], "q = (1/2, 1/2, 0)": [25, 27, 35, 38, 40, 42, 44, 50, 54, 60, 61, 74, 87, 90, 115, 117, 120, 124, 157, 162, 167, 179, 200, 205, 222, 223, 237, 248, 251, 252, 318, 324, 339, 341, 382, 387], "q = (1/2, 1/2, 1/2)": [28, 31, 33, 38, 40, 43, 46, 49, 54, 61, 64, 70, 89, 91, 112, 114, 119, 121, 158, 165, 167, 177, 198, 209, 222, 224, 238, 244, 246, 260, 318, 325, 336, 343, 383, 386], "q = (1, 0, 1/2) ≡ (0, 1, 1/2)": [30, 30, 36, 36, 39, 39, 49, 49, 59, 59, 66, 66, 91, 91, 115, 115, 119, 119, 162, 162, 172, 172, 207, 207, 220, 220, 243, 243, 252, 252, 313, 313, 343, 343, 385, 385]}, "dispersion_cm-1": {"(ζ, 0, 0)": {"ζ = 0": [0, 0, 0, 33, 33, 40, 40, 48, 49, 52, 57, 69, 82, 84, 109, 110, 116, 130, 155, 166, 175, 187, 191, 198, 220, 228, 235, 247, 253, 262, 314, 321, 332, 334, 385, 388], "ζ = 1/2*": [23, 33, 34, 37, 37, 40, 46, 49, 55, 59, 62, 73, 87, 89, 115, 116, 122, 125, 157, 159, 169, 180, 202, 203, 222, 222, 238, 248, 251, 251, 322, 323, 336, 341, 383, 386], "ζ = 1": [24, 29, 32, 37, 38, 41, 44, 52, 53, 56, 60, 72, 88, 91, 112, 114, 120, 124, 154, 165, 168, 177, 198, 208, 217, 221, 240, 245, 251, 258, 311, 315, 343, 349, 382, 387]}, "(0, ζ, 0)": {"ζ = 0": [0, 0, 0, 33, 33, 40, 40, 49, 49, 52, 60, 71, 83, 85, 104, 110, 114, 130, 155, 167, 173, 191, 192, 194, 220, 229, 235, 249, 252, 263, 304, 314, 332, 350, 384, 390], "ζ = 1/2*": [17, 28, 30, 35, 39, 41, 45, 47, 52, 54, 57, 70, 82, 90, 109, 111, 119, 126, 156, 166, 169, 182, 197, 201, 219, 223, 239, 246, 252, 260, 308, 315, 336, 349, 383, 389], "ζ = 1": [24, 29, 32, 37, 38, 41, 44, 52, 53, 56, 60, 72, 88, 91, 112, 114, 120, 124, 154, 165, 168, 177, 198, 208, 217, 221, 240, 245, 251, 258, 311, 315, 343, 349, 382, 387]}, "(0, 0, ζ)": {"ζ = 0": [0, 0, 0, 33, 34, 40, 40, 48, 50, 53, 57, 69, 82, 85, 105, 110, 116, 130, 155, 166, 174, 187, 191, 192, 220, 228, 238, 247, 253, 262, 304, 314, 332, 334, 384, 388], "ζ = 1/4*": [13, 15, 26, 31, 37, 39, 40, 48, 50, 55, 56, 68, 84, 85, 106, 109, 115, 125, 159, 164, 176, 188, 192, 194, 220, 226, 240, 247, 253, 259, 305, 312, 332, 334, 385, 388], "ζ = 1/2": [23, 23, 27, 27, 38, 38, 46, 46, 53, 53, 62, 62, 87, 87, 106, 106, 118, 118, 161, 161, 183, 183, 196, 196, 221, 221, 244, 244, 255, 255, 309, 309, 333, 333, 386, 386]}}, "density_of_states": {"bin_width_cm-1": 20, "percent_of_modes": [1, 13, 14, 5, 6, 8, 3, 2, 8, 4, 4, 6, 9, 0, 0, 4, 5, 2, 0, 6]}, "mean_frequency_cm-1": 160, "mean_frequency_by_element_cm-1": {"Ag": 64, "Se": 169, "S": 222}, "debye_temperature_of_the_mean_frequency_K": 308, "widest_gap_cm-1": 41, "branch_groups": [{"branches": 12, "range_cm-1": [0, 74], "kinetic_energy_percent": {"Ag": 81, "S": 11}}, {"branches": 2, "range_cm-1": [82, 93], "kinetic_energy_percent": {"Se": 50, "S": 31, "Ag": 19}}, {"branches": 4, "range_cm-1": [104, 130], "kinetic_energy_percent": {"Se": 49, "S": 29, "Ag": 22}}, {"branches": 12, "range_cm-1": [153, 263], "kinetic_energy_percent": {"S": 87}}, {"branches": 4, "range_cm-1": [304, 350], "kinetic_energy_percent": {"S": 72, "Se": 28}}, {"branches": 2, "range_cm-1": [382, 390], "kinetic_energy_percent": {"S": 79, "Se": 20}}], "zero_point_energy_meV_per_atom": 29.8, "vibrational_free_energy_meV_per_atom": {"50 K": 28, "100 K": 21, "200 K": -4, "298 K": -40, "600 K": -193, "1000 K": -455}, "vibrational_entropy_J_per_K_mol_atoms": {"50 K": 8.2, "100 K": 17.3, "200 K": 30.6, "298 K": 39.6, "600 K": 56.4, "1000 K": 69.0}, "isochoric_heat_capacity_J_per_K_mol_atoms": {"50 K": 10.1, "100 K": 16.3, "200 K": 21.6, "298 K": 23.3, "600 K": 24.5, "1000 K": 24.8}, "isochoric_specific_heat_at_298_K_J_per_g_K": 0.357, "mean_on_site_force_constant_N_per_m": {"Ag": 41, "Se": 191, "S": 109}, "rms_displacement_along_one_axis_at_298_K_Å": {"Ag": 0.192, "Se": 0.126, "S": 0.14}, "rms_displacement_along_one_axis_at_0_K_Å": {"Ag": 0.058, "Se": 0.046, "S": 0.058}, "rms_displacement_by_axis_at_298_K_Å": {"Ag": {"a": 0.187, "b": 0.194, "c": 0.189}, "Se": {"a": 0.13, "b": 0.12, "c": 0.123}, "S": {"a": 0.134, "b": 0.13, "c": 0.146}}}, "structure": {"cell": {"a": 6.632, "b": 11.277, "c": 7.858, "beta": 113.17}, "sites": [["Ag", "4a", 0, 0.0313, 0], ["Ag", "4a", 0.0461, 0.3007, 0.5504], ["Se", "4a", 0.0262, 0.36, 0.0594], ["S", "4a", 0.3929, 0.3785, 0.1849], ["S", "4a", 0.4215, 0.0173, 0.1646], ["S", "4a", 0.4692, 0.2845, 0.7267]], "relaxed_in": "r²SCAN", "starting_structure": "a calculated one from the Alexandria database"}, "ground_state": {"method": "r²SCAN", "program": "dft", "energy_above_hull_meV_per_atom": 71, "magnetic_order": "none"}, "notes_on_the_results": {"notes": ["For the interpolation, each force constant, apart from the dipoles' part, which is summed by Ewald's method, is shared among its pair's periodic images, with weights that fall as the seventh power of their distance, and the shares are then adjusted to meet Born and Huang's conditions of rotational invariance and zero stress. That leaves the modes at the superlattice's own wavevectors as they were calculated.", "The zone's boundary is listed only where a wave doubles the cell. The softest mode there has 71% of its kinetic energy on Ag, 16% on S and 14% on Se. Ag moves furthest.", "The dispersion's lines are in the reciprocal axes of the conventional cell, and run from Γ up to the wave that doubles the primitive cell. A point with * is interpolated, which is least sure for the lowest branches, and can make a real mode imaginary, or an imaginary one real. At ζ = 0 the longitudinal modes have their shift for that direction."]}, "run_times": {"this_property": ["r²SCAN single point (12 atoms, 128 k-points): 59 s on 4 vCPUs (Intel Xeon).", "r²SCAN single point, 162 runs: from 11 s (12 atoms, 128 k-points) to 87 s (24 atoms, 64 k-points) on 16 vCPUs (Intel Xeon), summing to 1.9 h.", "r²SCAN DFPT permittivity and Born charges with their ground state (12 atoms, 63 k-points, further k-points of its own for the field's response): 60 s on 16 vCPUs (Intel Xeon).", "phonopy, phonon spectrum and thermal properties from given force constants (12 atoms): 4 s on 4 vCPUs (AMD EPYC).", "phonopy, phonon spectrum and thermal properties from given force constants (12 atoms): 24 s on 1 vCPU (Intel Xeon).", "phonopy, phonon density of states from given force constants (12 atoms): 9 s on 1 vCPU (Intel Xeon).", "phonopy, phonon dispersion from given force constants (12 atoms): 1 s on 1 vCPU (Intel Xeon).", "Together these used 30 vCPU-hours."]}}